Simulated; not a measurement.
{"formula": "YRuSn2", "space_group": "Cmcm", "property": "Mössbauer parameters", "of": {"nucleus": "119Sn"}, "method": {"name": "r²SCAN", "program": "dft", "known_error": "In our tests its isomer shifts missed 27 measured ones by 0.12 mm/s on average, and its splittings were typically a quarter off, and too large for tin(II)."}, "notes": ["The parameters are for atoms at rest. Velocities are for the γ ray of 23.87 keV. The splitting has the sign of eQVzz, for the excited level's tabulated quadrupole moment Q of −132 mb (Stone, IAEA, INDC(NDS)-0833, 2021).", "The isomer shift is against CaSnO₃ or SnO₂, from the density at the nucleus by a straight line that is fitted to the measured shifts of 27 sites. How well it ranks similar crystals hasn't been tested.", "Spin–orbit coupling is left out, which can move the gradients at and beside Sn. In our tests it moved some heavy elements' by next to nothing, and Bi's in Bi₂Se₃ by over half."], "structure": {"cell": {"a": 4.343, "b": 10.73, "c": 7.426}, "sites": [["Y", "4c", 0, 0.0715, 0.25], ["Ru", "4c", 0, 0.7903, 0.25], ["Sn", "8f", 0, 0.3584, 0.0464]], "relaxed_in": "r²SCAN", "starting_structure": "a calculated one from the Open Quantum Materials Database"}, "values": {"sites": {"Sn": {"isomer_shift_mm_per_s": 1.68, "quadrupole_splitting_mm_per_s": -1.29, "Vzz_1e21_V_per_m2": 15.4, "asymmetry": 0.27, "Vzz_axis": "at 61° to its shortest bond (to Ru)"}}}, "ground_state": {"method": "r²SCAN", "program": "dft", "energy_above_hull_meV_per_atom": 0, "magnetic_order": "none"}, "notes_on_the_results": {"notes": ["By Löwdin's projections, Sn's valence shell holds 1.31 s and 2.80 p electrons, of which the p orbital along the axis of Vzz holds 0.84 electrons, and the two across it 0.98 each on average. These counts move charge from anions to cations, so they compare only between sites with like neighbours, and to about 0.03 electron. In our tests an imbalance of under 0.2 electron followed the gradient poorly. In a few test crystals an s electron was worth about +3.6 mm/s of shift, and a p electron −0.4."]}, "run_times": {"this_property": ["r²SCAN single point with electric field gradients, 2 runs (8 atoms): 6 s (1,080 k-points) and 20 s (2,240 k-points) on 16 vCPUs (AMD EPYC).", "r²SCAN single point (8 atoms, 540 k-points): 35 s on 4 vCPUs (AMD EPYC).", "Together these used 9.3 vCPU-minutes."]}}